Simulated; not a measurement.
{"step": "HfCpNCl2* → HfCpCl2* + N*", "abbreviations": {"Cp": "cyclopentadienyl, C5H5"}, "face": "HfN(100)", "about": "Part of a network of reactions for the thermal atomic layer deposition of HfN on itself. The slab was cut from the crystal at rev-vdW-DF2's lattice (a = 4.529 Å), and is 6.9 Å thick, with its lowest 50% of atoms held and Hf and N outermost. In rev-vdW-DF2 it had the lowest surface energy of 6 endings with the film's own formula, of 6 low-index faces that aren't polar, each in its smallest cell. In rev-vdW-DF2's tests of this slab with Cl, CO and an adatom, a finer k-mesh than the energies' moved an energy of adsorption by up to 0.02 eV (1.1%), a wider cell (where the site was the same) by 0.01 eV (0.6%), and more held layers by 0.07 eV (3.0%), where the percentages are of those energies' mean size. Its low work function can bring the program's warning of density in the vacuum, but 7.5 Å more vacuum moved the energies of NH₃, NH₂ and Br by at most 0.001 eV (0.1% of their binding). Vibrations are taken on a rigid slab, so by the reduced mass the stretch of a bond to one of its N, other than H's, can be a quarter or more too low.", "method": "Plane-wave PAW DFT in our DFT code. rev-vdW-DF2 made the structures and vibrations, from starts that learned potentials proposed, and r²SCAN+rVV10, optB88-vdW and RPBE are single points on those structures. optB88-vdW is close kin to rev-vdW-DF2, so their agreement shows little, and RPBE has no dispersion, so it binds large fragments too weakly. A star marks what is adsorbed. Each fragment is alone in its cell on a clean face, where a film that grows is crowded and rough. Energies are electronic, with no zero-point energy unless they say so. The slab is Hf40N40, with its lowest 40 atoms held, in a cell of 1.03 nm² by 25 Å, with a dipole correction. Its k-mesh is 2×2 shifted for structures and 3×3 for energies, which are extrapolated from a Gaussian smearing of 0.2 eV. Each energy had a search for lower electronic states. rev-vdW-DF2's also tested for a magnet, and the other methods have spin only where it found one. Wavenumbers are with the slab held still, so by the reduced mass the stretch of a bond to one of its atoms is too low, by up to about half where that atom is much the lighter. Reactants and products are each at their lowest found, and apart, from runs that aren't among those timed here. Atoms count as bonded within 1.22 times the sum of their covalent radii plus 0.1 Å, and hollows of different stacking aren't told apart.", "search": "The learned potential PET-MAD began 18 scans and 40 guesses with the bonds half made, and refined the lowest, which it also tried at 24 other places. Another learned potential climbed from 32 copies of the lowest tops. DFT tried 3 of the lowest paths, and a lower one may exist. Moves between sites and conformers are taken to be faster than the step. One calculator jumped between all these structures, which is the likely cause of any warning on its trajectory's energy.", "known_errors": ["Against 15 barriers of small molecules on Ru, Rh, Ir and NiAl, derived from measurements (three are those of functionals that match molecular beams, one of them RPBE), the mean absolute error was 0.41 eV (46% of the mean size) in rev-vdW-DF2, 0.50 (55%) in r²SCAN+rVV10, 0.35 (39%) in optB88-vdW and 0.16 (18%) in RPBE. On average rev-vdW-DF2 put the 7 from the gas 0.56 eV (77%) too low, the 5 splittings on the surface 0.29 eV (31%) too low and the 3 recombinations 0.28 eV (22%) too high. In rev-vdW-DF2, 29 differences between them of over 0.2 eV (0.87 on average) were 58% off, and 86% had the right sign. So rev-vdW-DF2 missed our pass mark (0.2 eV and 25%, with differences under 50% off and 85% right in sign). RPBE met it. Trends between faces are barely tested. No measured case had a halogen, a precursor or a large ligand, or was on Mo or a silicide.", "In all 26 whole reactions that were checked against tabulated enthalpies (of metal halides, carbonyls and RuO₄), all four methods put the way from the gaseous precursor to the film too far uphill, by a mean 1.6 to 1.9 eV a molecule (47% to 57% of the mean size). Their spread doesn't show this error, and how it's shared among the steps is unknown.", "A random 162 steps were searched again on PET-MAD alone, about three times as hard and from another seed. In rev-vdW-DF2 its top was over 0.1 eV lower (about 14% of a typical barrier) in 24, and that much higher in 11. Only 10 of the lower ones were converged saddles that lead to the products, and those were at most 0.5 eV lower.", "As a test of the program alone, VASP made r²SCAN+rVV10 single points on the same structures for 1099 steps of smaller fragments without spin. Its barriers differed from our DFT code's by a mean 0.004 eV (0.6% of their mean size), and by at most 0.03."], "outcome": "The top is a saddle that was converged on DFT's forces, with a negative curvature along its mode. DFT relaxations from its two sides gave the structures before and after it. Those could stop at 0.05 eV/Å, so either may be a shelf and no true minimum.", "top_above_the_reactants_eV": {"rev-vdW-DF2": 1.98, "r²SCAN+rVV10": 2.09, "optB88-vdW": 1.96, "RPBE": 2.04, "range": "0.13 eV, 6% of their mean size (0.13 eV without RPBE)"}, "reaction_energy_eV": {"rev-vdW-DF2": 1.86, "r²SCAN+rVV10": 1.87, "optB88-vdW": 1.84, "RPBE": 1.78, "range": "0.09 eV, 5% of their mean size (0.03 eV without RPBE)", "signs": "agree"}, "rates": {"about": "By transition-state theory, at kT/h over the highest in free energy of the top and the two sides, with no tunnelling, diffusion or count of equivalent paths. Where two fragments meet, a constant is per site, and is to be multiplied by both coverages. The adsorbate's atoms vibrate harmonically on a rigid slab, with imaginary modes and those under 50 cm⁻¹ raised to that, which understates the entropy of what is loosely bound.", "°C": [200, 300, 400], "forward": {"rev-vdW-DF2_zero_point_change_to_the_top_eV": -0.02, "rev-vdW-DF2_prefactor_over_the_top_at_300_°C_per_s": "2.1e+12", "log10_rate_constant_per_s": {"rev-vdW-DF2": [-8.5, -4.8, -2.3], "r²SCAN+rVV10": [-9.7, -5.8, -3.1], "optB88-vdW": [-8.3, -4.7, -2.1], "RPBE": [-9.1, -5.4, -2.7], "range": [1.4, 1.1, 1.0], "range_without_RPBE": [1.4, 1.1, 1.0]}}, "backward": {"rev-vdW-DF2_zero_point_change_to_the_top_eV": 0.01, "rev-vdW-DF2_prefactor_over_the_top_at_300_°C_per_s": "8.5e+11", "log10_rate_constant_per_s": {"rev-vdW-DF2": [10.6, 10.8, 11.0], "r²SCAN+rVV10": [9.6, 10.0, 10.3], "optB88-vdW": [10.6, 10.9, 11.0], "RPBE": [9.1, 9.6, 10.0], "range": [1.5, 1.3, 1.0], "range_without_RPBE": [1.0, 0.9, 0.7]}}}, "in_rev-vdW-DF2": {"apart": {"HfCpNCl2*": "Hf to 4 Hf and 1 N; C to 1 Hf; Cl to 1 Hf (×2); N to 1 Hf", "HfCpCl2*": "Hf to 4 Hf and 1 N; Cl to 1 Hf (×2)", "N*": "N to 2 Hf"}, "along_the_path": {"before": {"eV_against_the_top_on_the_structures_mesh": -1.99, "parting_Hf1–N14_Å": 1.91, "bonded": "Hf to 4 Hf and 1 N; C to 1 Hf; Cl to 1 Hf (×2); N to 1 Hf"}, "top": {"eV_against_the_top_on_the_structures_mesh": 0.0, "parting_Hf1–N14_Å": 2.81, "bonded": "Hf to 4 Hf and 1 N; Cl to 1 Hf (×2); N to 2 Hf"}, "after": {"eV_against_the_top_on_the_structures_mesh": -0.18, "parting_Hf1–N14_Å": 3.76, "bonded": "Hf to 4 Hf and 1 N; Cl to 1 Hf (×2); N to 2 Hf"}}, "at_the_top": {"bonds_to_the_slab_Å": {"Hf1–N(s)": [2.27], "Hf1–Hf(s)": [2.95, 3.27, 3.29, 3.52], "Cl12–Hf(s)": [2.58], "Cl13–Hf(s)": [2.55], "N14–Hf(s)": [2.04, 2.05]}, "own_bonds_Å": {"Hf1–C2": 2.48, "Hf1–C4": 2.52, "C2–C4": 1.43, "Hf1–C6": 2.5, "C4–C6": 1.42, "Hf1–C8": 2.46, "C6–C8": 1.42, "Hf1–C10": 2.44, "C2–C10": 1.43, "C8–C10": 1.42, "Hf1–Cl12": 2.53, "Hf1–Cl13": 2.64, "Hf1–N14": 2.81}, "bader_charge_e": -1.66, "bader_charges_e": {"Hf1": 1.76, "C2": -0.25, "C4": -0.12, "C6": -0.15, "C8": -0.15, "C10": -0.16, "Cl12": -0.7, "Cl13": -0.71, "N14": -1.41}, "work_function_eV": {"clean": 2.87, "with_it": 3.47}, "d_band_centre_of_the_bonded_atoms_when_clean_eV": 1.44, "largest_move_of_a_slab_atom_Å": 0.67, "wavenumbers_cm-1": "23 54 61 71 89 106 132 145 190 202 245 262 272 284 296 309 381 567 588 596 752 768 782 822 829 851 881 978 992 1039 1050 1105 1232 1341 1349 1406 1411 3028 3133 3138 3154 3159", "structure_Å": "Hf1 0.00 0.00 2.27; C2 1.21 2.02 3.03; H3 1.40 2.96 2.49; C4 0.19 1.83 4.00; H5 -0.65 2.49 4.18; C6 0.43 0.59 4.67; H7 -0.20 0.16 5.44; C8 1.61 0.02 4.12; H9 2.05 -0.94 4.38; C10 2.11 0.90 3.12; H11 3.01 0.76 2.54; Cl12 -1.34 -2.13 2.51; Cl13 -2.40 1.06 2.53; N14 1.93 -1.96 1.66; Hf(s) -2.37 1.26 -0.01; Hf(s) -1.39 -1.83 -0.05; Hf(s) 1.76 -0.74 0.03; Hf(s) 0.68 2.26 -0.03; N(s) -0.34 0.17 0.03; Hf(s) 2.53 -3.47 0.41"}}, "doubts": ["Some of these results are doubtful; see the notes after them."], "notes_on_the_results": {"doubts": ["On a rigid slab the saddle has no imaginary mode, so its lowest one is left out of the rates."]}, "run_times": ["a search for a fragment's poses with the learned potential PET-MAD (94 atoms): 858 s on 16 vCPUs (Intel Xeon).", "a search for a step's saddles with the learned potential PET-MAD (94 atoms): 1,998 s on 16 vCPUs (Intel Xeon).", "rev-vdW-DF2 search for a saddle and its ends in our DFT code, with the learned potential PET-MAD choosing the steps, 2 runs (94 atoms): 1,545 to 1,632 s each on 16 vCPUs (AMD EPYC, Intel Xeon).", "rev-vdW-DF2 relaxation of a slab in our DFT code (80 atoms): 41 s on 16 vCPUs (AMD EPYC).", "rev-vdW-DF2 single point on a slab in our DFT code, with a search for lower electronic states, 3 runs (80 to 94 atoms): 50 to 1,302 s each on 16 vCPUs (AMD EPYC, Intel Xeon).", "r²SCAN+rVV10 single point on a slab in our DFT code, with a search for lower electronic states, 2 runs (80 to 94 atoms): 185 to 208 s each on 16 vCPUs (AMD EPYC).", "optB88-vdW single point on a slab in our DFT code, with a search for lower electronic states, 2 runs (80 to 94 atoms): 68 to 87 s each on 16 vCPUs (AMD EPYC).", "RPBE single point on a slab in our DFT code, with a search for lower electronic states, 2 runs (80 to 94 atoms): 60 to 74 s each on 16 vCPUs (AMD EPYC).", "searches for saddles and their ends with a learned potential, and not DFT (94 atoms): 22 s on one shared H100.", "rev-vdW-DF2 force constants of an adsorbate by finite differences in our DFT code, 3 runs (94 atoms): 580 to 1,400 s each on 16 vCPUs (AMD EPYC, Intel Xeon)."]}